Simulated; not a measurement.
{"formula": "BaSrMgSi2O7", "space_group": "P2_1", "property": "point defect", "of": {"defect": "Si vacancy", "site": ["Si", "2a", 0.4446, 0.4708, 0.6016]}, "method": {"name": "r²SCAN supercell at one k-point, searched from several starting structures in PBEsol, corrected for its size, and set against HSE06's band edges", "program": "VASP 6.6.1, with our DFT code for the band edges and the permittivity, and pydefect 0.10.1 for the correction"}, "notes": ["The remaining notes are on the crystal's structure and ground state.", "The gap in r²SCAN is typically 20 to 30% too narrow, by our tests."], "caution": "Some of these results are doubtful; see the notes after them.", "values": {"host_band_gap_eV": 6.3, "stable_charges": [2, 1, 0, -1, -2, -3, -4], "transition_levels": [{"charges": "+2/+1", "above_valence_band_eV": 0.9, "below_conduction_band_eV": 5.4}, {"charges": "+1/0", "above_valence_band_eV": 2.03, "below_conduction_band_eV": 4.27}, {"charges": "0/-1", "above_valence_band_eV": 2.78, "below_conduction_band_eV": 3.51}, {"charges": "-1/-2", "above_valence_band_eV": 3.49, "below_conduction_band_eV": 2.8}, {"charges": "-2/-3", "above_valence_band_eV": 4.51, "below_conduction_band_eV": 1.79}, {"charges": "-3/-4", "above_valence_band_eV": 4.58, "below_conduction_band_eV": 1.72}], "formation_energy_with_fermi_level_at_valence_band_top_eV": {"+3": 2.48, "+2": 2.45, "+1": 3.35, "0": 5.38, "-1": 8.16, "-2": 11.65, "-3": 16.16, "-4": 20.74}, "formation_energy_with_fermi_level_in_mid_gap_eV": 5.01, "growth_for_these_energies": {"favours_the_defect": "most", "chemical_potentials_from_elements_at_0_K_eV": {"Si": -7.33}, "in_equilibrium_with": ["O₂ gas at 1000 K and 1 bar", "solid Ba₂MgSi₂O₇ from the Materials Project", "solid Sr₂MgSi₂O₇ from the Materials Project", "solid Mg₂SiO₄ from the Materials Project", "solid BaSr₂MgSi₂O₈ from the Materials Project"]}, "opposite_growth": {"chemical_potentials_from_elements_at_0_K_eV": {"Si": 0.0}, "in_equilibrium_with": ["elemental Si"], "adds_to_formation_energy_eV": 7.33}, "unpaired_electrons": {"+2": 0, "+1": 1, "0": 0, "-1": 1, "-2": 0, "-3": 1, "-4": 0}, "capture_of_a_carrier": {"charge_before": -2, "captures": "hole", "zero_phonon_line_eV": 3.49, "relaxation_energy_eV": 1.27, "mean_phonon_energy_meV": 43, "huang_rhys_factor": null, "classical_barrier_to_nonradiative_capture_eV": 0.98, "emission_peak_if_radiative_eV": 2.23, "emission_width_at_300_K_eV": 0.67}}, "structure": {"cell": {"a": 5.275, "b": 8.122, "c": 8.126, "beta": 90.91}, "sites": [["Ba", "2a", 0.0131, 0, 0.0881], ["Sr", "2a", 0.0042, 0.6662, 0.4162], ["Mg", "2a", 0.4979, 0.8335, 0.747], ["Si", "2a", 0.4446, 0.4708, 0.6016], ["Si", "2a", 0.4562, 0.1952, 0.8767], ["O", "2a", 0.2397, 0.6911, 0.1273], ["O", "2a", 0.2513, 0.9727, 0.4045], ["O", "2a", 0.2953, 0.4111, 0.4347], ["O", "2a", 0.3109, 0.0274, 0.8189], ["O", "2a", 0.3122, 0.642, 0.6613], ["O", "2a", 0.3357, 0.2551, 0.0503], ["O", "2a", 0.3492, 0.3333, 0.7404]], "relaxed_in": "r²SCAN", "starting_structure": "a calculated one from the Materials Project"}, "ground_state": {"method": "r²SCAN", "program": "our DFT code", "energy_above_hull_meV_per_atom": 1, "magnetic_order": "none"}, "notes_on_the_results": {"notes": ["Charges from +4 to −4 were calculated, in a supercell of 48 atoms whose images lie 9.6 Å apart. There, at one mean-value k-point, away from Γ, VASP relaxed 75 defect structures with PBEsol, and then, with r²SCAN, the best at each charge that the defect held. A relaxation stops, often at its first step in the second functional, once it is predicted to gain under 4 meV more in the first or 8 meV in the second, and that gain is counted. One that runs out of steps may have up to 50 meV left. The size correction (after Kumagai and Oba) uses a static permittivity of 7.1 to 8.4 by axis. Of two sites it is on the one that is lowest at a charge of −4, by 0.07 eV in PBEsol. Its other charges were started only there, and on another site its levels may differ.", "Aligned by the mean electrostatic potential, HSE06's valence-band top lies 0.81 eV below r²SCAN's, and its conduction-band bottom 0.27 eV above r²SCAN's, whose gap is 5.22 eV with the supercell's settings. Unless it is said below, a deep level stays put while those edges move, so its depth changes by that edge's shift.", "At a charge of −4, its 4 nearest O (at first 1.61 to 1.67 Å away) move by 0.1 to 0.9 Å outwards. At a charge of −3, with one unpaired electron and 96% of the atoms' spin on two O, one O atom nearby moves 1.3 Å away from the site, and then has 1 Mg at 1.88 Å and 2 Sr at 2.38 to 2.41 Å, while one other O atom moves 1.2 Å. At a charge of −2, one O atom nearby moves 1.3 Å, and then has 1 O at 1.53 Å, while one other O atom moves 1.2 Å away from the site. At a charge of −1, with one unpaired electron and 91% of the atoms' spin on two O, one O atom nearby moves 2.1 Å, into the empty site, and then has 1 O at 1.37 Å, while one other O atom moves 1.4 Å away from the site. At a charge of 0, one O atom nearby moves 2.0 Å, into the empty site, and then has 2 O at 1.48 Å.", "These energies put the crystal 1 meV per atom above its competing phases of other formulas, which is within the functional's error, so it is taken as level with them, which narrows the chemical potentials' range or fixes them.", "At a charge of −2 the defect can capture a hole from the valence-band top, which frees 3.49 eV. The atoms then move, by 10.2 amu^½ Å in mass-weighted distance, and give 1.27 eV to phonons, so the emission peaks at 2.23 eV. Of that relaxation, 0.48 eV is the correction for the cell's size, mostly for the ions' polarisation beyond it. The motion and its forces are only those within the cell. By the forces that set off that motion, the phonons' mean energy is 43 meV, and so the Huang–Rhys factor is 29. That makes the band 0.55 eV wide at half its height in the cold, and 0.67 eV at 300 K. The two states' parabolas cross 0.98 eV up, which is the classical barrier to capture without light. Any error in HSE06's gap passes into these energies. Stiff modes rule the phonons' mean energy, and far softer ones the atoms' motion, so that Huang–Rhys factor can't be trusted. The hole is taken from its band's edge, though by this method it first traps itself in this crystal, by 0.84 eV, which would lower the zero-phonon line by as much. In our tests in GaN, this method's emission peaks were 0.15 to 0.9 eV too low.", "At a charge of −2 at least one starting structure didn't settle, or rearranged the whole cell, and is left out. At a charge of −2 or above, the vacancy's holes can bond the anions around it in many ways. So further starting structures brought those anions together, or moved one towards the empty site. The most promising new structures, if any, were also relaxed in r²SCAN, and count where it finds them clearly lower. A still lower one isn't ruled out.", "With the Fermi level at the valence-band top, the formation energy is 4.42 eV at a charge of +4. By these runs that charge is never stable, and in a larger cell the defect may not keep it.", "O₂ is taken as no richer than at 1000 K and 1 bar, and all else is at 0 K. With the Fermi level less than 1.11 eV below the conduction-band bottom its energy is below zero, so it would form until it had pushed the Fermi level back.", "The size correction reaches 5.4 eV, so the energy at a charge of +3, −2, −3 and −4 is less sure. By this method, the last hole at a charge of +2 is bound hardly more deeply, if at all, than one that traps itself in the perfect crystal, which gains 0.84 eV with its self-interaction avoided. So it may belong or pass to the host, and that charge may not be stable. The charge −3 is stable by only 0.03 eV, which is within this method's error, so it may not be stable at all. Its structure at a charge of +2 and +1 isn't described here, and may differ by bonds that are broken or made. Only the nearest neighbours are listed, so longer bonds may be left out. HSE06 often makes so wide a gap too narrow, by a few tenths of an eV or, in the widest, by over 2 eV, so levels may lie further from one edge or both than is given, and one just inside the true gap may be missed. The edges' error also passes into the formation energies of charged states, and of those with a shallow or localised carrier."], "on_the_method": {"known_error": "This sort of defect wasn't checked systematically, but donors' levels deeper than 0.1 eV were 0.4 eV from measured ones on average, and anion vacancies' 0.6 eV; formation energies were 0.5 eV off for Schottky and Frenkel pairs, nearly all in halides, and a like calculation of neutral oxygen vacancies was 0.8 eV off."}}, "run_times": {"this_property": ["Our DFT code, r²SCAN single point (24 atoms, 24 k-points): 21 s on 4 vCPUs (Intel Xeon).", "Our DFT code, HSE06 single point (24 atoms, 16 k-points): 82 s on 16 vCPUs (Intel Xeon).", "Our DFT code, r²SCAN single point with band energies (24 atoms, 54 k-points, bands at 4 k-points): 32 s on 4 vCPUs (Intel Xeon).", "Our DFT code, r²SCAN DFPT Γ-point phonons, permittivity and Born charges with their ground state (24 atoms, 24 k-points, further k-points of its own for the field's response): 59 s on 16 vCPUs (AMD EPYC).", "pydefect, finite-size charge corrections, 72 runs: 2 to 4 s each on 4 vCPUs, summing to 2.5 min.", "Its runs, timed or not, include those on the perfect crystal, and any on an element, but not those behind its hull of competing phases."]}}